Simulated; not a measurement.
{"formula": "K2ZnSn2Se6", "space_group": "P4/ncc", "property": "the band gap in LAK, TASK, mTASK or HLE17, semilocal stand-ins for a hybrid", "method": {"name": "a meta-GGA made for gaps, starting from the crystal as relaxed in r²SCAN+rVV10", "program": "VASP 6.6.1", "settings": {"functional": "mTASK"}, "run_in": "mTASK", "in_general": "Each meta-GGA is self-consistent on the ground state's structure and magnetic order, without spin–orbit coupling. Against measured gaps, our mean signed errors for s–p semiconductors and for insulators over 4.5 eV were: TASK +0.1 and −0.5 eV, mTASK +0.4 and +0.5, LAK −0.2 and −2.4, HLE17 −0.3 and −1.7, and r²SCAN −0.6 and −2.5. All were low for oxides with empty d shells, and TASK averaged −0.7 in oxides and fluorides. VASP gives the levels, and our own scripts find the band edges. Any check in GPAW calls Libxc through a wrapper of our own for LAK and HLE17, and makes some of its PAW files afresh."}, "values": {"band_gap_in_mTASK_in_eV": 2.51, "excess_of_the_least_direct_gap_over_the_band_gap_in_mTASK_in_eV": 0.03}, "structure": {"origin_choice": 2, "cell": {"a": 8.144, "c": 19.582}, "sites": [["K", "4c", 0.25, 0.25, 0.0242], ["K", "4c", 0.25, 0.25, 0.324], ["Zn", "4b", 0.75, 0.25, 0], ["Sn", "8e", 0.75, 0.25, 0.1613], ["Se", "8f", 0.0838, 0.9162, 0.25], ["Se", "16g", 0.0701, 0.5924, 0.0806]], "relaxed_in": "r²SCAN+rVV10", "starting_structure": "a measured one from the Crystallography Open Database"}, "notes_on_the_results": {"notes": ["Band gap in mTASK, by VASP, on the structure that r²SCAN+rVV10 gave: 2.51 eV, indirect, from a point near k = (0.21, 0.21, 0) to Γ. At their nearest, the two edges' k-points lie 0.23 Å⁻¹ apart. The least direct gap is 2.54 eV, at Γ. Here k is in the reciprocal axes of the conventional cell.", "Band gap in r²SCAN+rVV10 itself, by our DFT code in the ground state: 1.88 eV, indirect, from a point near k = (0.23, 0.23, 0) to Γ."]}, "run_times": {"this_calculation": ["VASP, mTASK ground state and band-edge search (44 atoms, 8 k-points): 79 min on 16 vCPUs (AMD EPYC)."]}}